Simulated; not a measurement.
{"formula": "WS2", "space_group": "P6_3/mmc", "property": "a dopant's or impurity's charge states, levels and formation energy", "of": {"defect": "Mn on W's site"}, "series": ["Guests on W's site in WS2 (P6_3/mmc)", "Mn on W's site in different crystals"], "results": {"r²SCAN+rVV10": {"method": {"name": "r²SCAN+rVV10 supercell at one k-point, searched from several starting structures in PBEsol, corrected for its size, and set against HSE06's band edges, with the energies of the states that are stable or nearly so from a larger supercell of 114 atoms at four k-points", "program": "VASP 6.6.1 for the supercells and the alignment of the band edges, and our DFT code for the host's permittivities, gap in HSE06 and competing phases, with our own scripts for the search, the relaxations and the size correction", "known_error": "As it's run here, against 45 measured levels of 3d metals on a site (19 in Si or Ge), this method was 0.21 eV off on average, or 17% of the gap (101% at worst), and mostly too high, where guessing mid-gap is 24% off. Any that it didn't find in the gap (8) count as at its edge. That missed our pass mark, since it often mistook the change from one guest to another. As it's run here, 30 levels of 3d metals were 0.19 eV from measured ones on average, or 22% of their mean depth, and mostly too high. Any that it didn't find in the gap (1) count as at its edge. The tests of the method as it's run here weren't blind: the calculation, and our rules for which values count, were refined after results on those cases had been seen, though nothing was fitted to them. With earlier builds and no larger supercell, a blind test passed our mark on 28 levels of Ti to Cu, nearly all in tetrahedral semiconductors, whose depths were 0.18 eV from measured ones on average (21% of the mean depth), though both in gaps of over 3.5 eV were 0.8 eV too high. Formation energies were checked only for 8 interstitial 3d metals in Si, and were 0.43 eV (16%) from measured ones on average, and mostly too low.", "formation_energies": "They are VASP's, all raised by 0.01 eV, which is our DFT code's difference from it on single points at a charge of 0, each with its own elements. That is because VASP's PAW files here are lighter."}, "values": {"host_band_gap_in_HSE06_eV": 1.58, "stable_charges": [1, 0, -1, -2], "further_charges_may_be_stable": true, "transition_levels": [{"charges": "+1/0", "above_valence_band_eV": 0.32, "below_conduction_band_eV": 1.26}, {"charges": "0/-1", "above_valence_band_eV": 0.85, "below_conduction_band_eV": 0.73}, {"charges": "-1/-2", "above_valence_band_eV": 1.32, "below_conduction_band_eV": 0.26}], "formation_energy_with_fermi_level_at_valence_band_top_eV": {"+1": 1.46, "0": 1.77, "-1": 2.62, "-2": 3.94, "-3": 6.14}, "formation_energy_with_fermi_level_in_mid_gap_eV": 1.77, "growth_for_these_energies": {"favours_the_defect": "most", "chemical_potentials_from_elements_at_0_K_eV": {"Mn": -2.13, "W": -2.34}, "in_equilibrium_with": ["solid MnS₂ (structure by analogy)"]}, "unpaired_electrons": {"+1": 0, "0": 1, "-1": 2, "-2": 3}, "capture_of_a_carrier": {"check_of_the_relaxation_energy": {"method": "r²SCAN+rVV10 in VASP, on its own structures, corrected for each cell's size", "in_the_first_supercell_at_one_k_point_eV": 0.06, "in_114_atoms_with_four_k_points_eV": 0.1}, "charge_before": -1, "captures": "hole", "zero_phonon_line_eV": 0.85, "relaxation_energy_eV": 0.06, "mean_phonon_energy_meV": null, "huang_rhys_factor": null, "classical_barrier_to_nonradiative_capture_eV": null, "emission_peak_if_radiative_eV": 0.78, "emission_width_at_300_K_eV": 0.13}}, "bader_charges": {"method": "Bader's partition of r²SCAN+rVV10's density in our DFT code, on VASP's structures and spins, in units of e. They are usually much smaller than formal charges.", "by_the_cell's_charge": {"+1": {"guest": 0.96, "atom_that_it_replaces": 1.46, "nearest_neighbours": [{"element": "S", "count": 6, "mean_charge": -0.63, "in_the_perfect_crystal": -0.73}]}, "0": {"guest": 1.05, "atom_that_it_replaces": 1.46, "nearest_neighbours": [{"element": "S", "count": 6, "mean_charge": -0.67, "in_the_perfect_crystal": -0.73}]}, "−1": {"guest": 1.09, "atom_that_it_replaces": 1.46, "nearest_neighbours": [{"element": "S", "count": 6, "mean_charge": -0.72, "in_the_perfect_crystal": -0.73}]}, "−2": {"guest": 1.13, "atom_that_it_replaces": 1.46, "nearest_neighbours": [{"element": "S", "count": 6, "mean_charge": -0.78, "in_the_perfect_crystal": -0.73}]}}}, "second_code": {"method": "Our DFT code repeated the stable states in r²SCAN+rVV10 as single points on VASP's structures and spins, with its own PAW files and its own energies of the elements. It then searched each for a lower electronic state, with the spin free and the atoms held. The structures, the band edges, any change in a larger supercell and any hydrogen-like estimate are taken from the first calculation, so those aren't checked.", "levels_above_valence_band": {"(+1/0)": {"VASP_eV": 0.32, "dft_eV": 0.3, "difference_as_percent_of_the_gap": -1.2}, "(0/−1)": {"VASP_eV": 0.85, "dft_eV": 0.83, "difference_as_percent_of_the_gap": -0.9}, "(−1/−2)": {"VASP_eV": 1.32, "dft_eV": 1.29, "difference_as_percent_of_the_gap": -1.7}}, "formation_energy_from_the_elements_in_mid_gap": {"VASP_eV": 1.98, "dft_eV": 1.99, "difference_as_percent": 0.3}, "search_by_charge": {"+1": "It found no state more than 0.05 eV lower.", "0": "It found no state more than 0.05 eV lower.", "−1": "It found no state more than 0.05 eV lower.", "−2": "It found no state more than 0.05 eV lower."}}, "g0w0": {"method": "Our DFT code ran G₀W₀ from r²SCAN, without spin–orbit coupling, on the host's own cell, with a k-mesh of 5×5×2, and on the defect's closed shells, with the supercell's 54 sites and one k-point. A closed shell's quasiparticle gives the level with the atoms held, and our own code corrects that for the cell's size, taking its charge as a point. It also adds the change that treating the layers as dielectric slabs makes to r²SCAN+rVV10's level in that cell. VASP's energy of the relaxation that follows is added where an electron leaves, and subtracted where one arrives. A level that takes several electrons at once is the mean of its steps. These levels weren't converged in the cell's size or checked against measurements, and a d or f level can depend strongly on the functional from which G₀W₀ starts.", "host's_gap_eV": 1.58, "levels": {"(+1/0)": {"r²SCAN+rVV10's_level_as_percent_of_HSE06's_gap": 20, "G₀W₀'s_level_above_its_valence_band_eV": 0.45, "as_percent_of_its_gap": 28, "steps": [{"from_charge": 1, "to_charge": 0, "G₀W₀'s_level_with_the_atoms_held_eV": 0.53, "r²SCAN+rVV10's_relaxation_energy_eV": 0.14, "change_in_a_larger_supercell_eV": 0.05}]}}}}, "HSE06": {"method": {"name": "HSE06 supercell at one k-point, with the atoms relaxed from where r²SCAN+rVV10 left them after a search in PBEsol, and also from where the other hybrid did, and corrected for its size, with r²SCAN+rVV10's changes of energy in a larger supercell of 114 atoms at four k-points", "program": "Our DFT code, after the semilocal runs in VASP 6.6.1, with our own scripts for the search, the relaxations and the size correction", "known_error": "As it's run here, against 45 measured levels of 3d metals on a site (19 in Si or Ge), this method was 0.18 eV off on average, or 16% of the gap (101% at worst), where guessing mid-gap is 24% off. Any that it didn't find in the gap (7) count as at its edge. That missed our pass mark, since it often mistook the change from one guest to another. As it's run here, 30 levels of 3d metals were 0.18 eV from measured ones on average, or 21% of their mean depth. Any that it didn't find in the gap (5) count as at its edge. The tests of the method as it's run here weren't blind: the calculation, and our rules for which values count, were refined after results on those cases had been seen, though nothing was fitted to them."}, "values": {"host_band_gap_eV": 1.59, "stable_charges": null, "transition_levels": [{"charges": "+1/0", "above_valence_band_eV": 0.06, "below_conduction_band_eV": 1.53}, {"charges": "0/-1", "above_valence_band_eV": null, "below_conduction_band_eV": null}, {"charges": "-1/-2", "above_valence_band_eV": null, "below_conduction_band_eV": null}]}}, "DD-RSH-CAM": {"method": {"name": "DD-RSH-CAM supercell at one k-point, with the atoms relaxed from where r²SCAN+rVV10 left them after a search in PBEsol, and also from where the other hybrid did, and corrected for its size, with r²SCAN+rVV10's changes of energy in a larger supercell of 114 atoms at four k-points", "program": "Our DFT code, after the semilocal runs in VASP 6.6.1, with our own scripts for the search, the relaxations and the size correction", "known_error": "As it's run here, against 42 measured levels of 3d metals on a site (19 in Si or Ge), this method was 0.23 eV off on average, or 19% of the gap (89% at worst), where guessing mid-gap is 24% off. Any that it didn't find in the gap (7) count as at its edge. That missed our pass mark, since it often mistook the change from one guest to another. It gave no value for 3 more. As it's run here, 27 levels of 3d metals were 0.44 eV from measured ones on average, or 51% of their mean depth. We count that as a miss. Any that it didn't find in the gap (7) count as at its edge. It gave no value for 3 more, which may be the harder ones. The tests of the method as it's run here weren't blind: the calculation, and our rules for which values count, were refined after results on those cases had been seen, though nothing was fitted to them."}, "values": {"host_band_gap_eV": 1.62, "stable_charges": [0, -1, -2, -3], "transition_levels": [{"charges": "0/-1", "above_valence_band_eV": 0.45, "below_conduction_band_eV": 1.17}, {"charges": "-1/-2", "above_valence_band_eV": 1.22, "below_conduction_band_eV": 0.4}, {"charges": "-2/-3", "above_valence_band_eV": 1.48, "below_conduction_band_eV": 0.14}]}}}, "formation_energy_from_the_elements_in_mid_gap": {"about": "The guest comes from its element at 0 K, and any atom that it replaces returns to its own, so no compound limits their chemical potentials. The Fermi level is in the middle of HSE06's gap, and each method has its own lowest charge there. The elements have r²SCAN's structures and magnetic orders in each method, but for weak moments and moves worth under 0.05 eV, and any change that r²SCAN found in a larger supercell is added in each. Unless it's noted otherwise, the r²SCAN and rev-vdW-DF2 values are VASP's, shifted by our DFT code's difference from it on single points in r²SCAN. The HSE06 value comes from the same code and supercells as its levels, with no dispersion forces. The rev-vdW-DF2 value comes from single points in VASP on r²SCAN's structures and spins, at each charge within 0.5 eV of the lowest in r²SCAN. HSE06's and rev-vdW-DF2's formation energies haven't been checked against measurements.", "r²SCAN+rVV10": {"program": "VASP, shifted towards our DFT code", "charge": 0, "energy_eV": 1.99}, "HSE06": {"no_value": "It isn't settled in this method."}, "rev-vdW-DF2": {"program": "VASP, shifted towards our DFT code", "charge": 0, "energy_eV": 1.59}, "agreement": {"on_the_sign": "they agree", "spread_eV": 0.4, "spread_as_percent_of_the_mean_size": 22}}, "explaining_quantities": {"about": "These are for the first supercell, and the charges that came out stable, except those whose energy is only an estimate. Each functional relaxes from the last one's structure, and stops once it's predicted to gain under 8 meV more (16 in r²SCAN, after its first step), so distances may be a few hundredths of an Å off its own minimum, or still the last one's. One k-point can split bonds that should be equal, by as much as 6% for a soft centre in a narrow gap, and so a splitting of that size doesn't show a real distortion. A guest's move off its site may be false too. Orbitals are Kohn–Sham ones at the supercell's one k-point, which misses the band edges, and count from that functional's own valence-band top with no correction for the cell's charge, so they aren't transition levels. The nearest atoms needn't all be bonded.", "host_band_edges_on_r²SCAN+rVV10's_structure_with_the_mean_potentials_aligned": {"r²SCAN+rVV10": {"valence_band_top_eV": 0.0, "conduction_band_bottom_eV": 1.15}, "HSE06": {"valence_band_top_eV": -0.25, "conduction_band_bottom_eV": 1.33}}, "host_static_permittivity_in_r²SCAN_principal_values": [5.4, 13.3, 13.3], "r²SCAN+rVV10": {"moments_and_shares": "within VASP's atomic spheres", "nearest_atoms_of_the_replaced_atom_Å": {"S": [2.4, 2.4, 2.41, 2.41, 2.41, 2.41]}, "by_charge": {"+1": {"no_atom_moved_in_this_functional": true, "nearest_atoms_Å": {"S": [2.29, 2.29, 2.3, 2.3, 2.31, 2.31]}, "guest_off_its_site_Å": 0.01, "largest_move_of_a_host_atom_Å": 0.11, "the_cell's_moment_μB": 0, "highest_filled_orbital": {"eV": -0.4, "percent_on_the_guest": 4}, "lowest_empty_orbital": {"eV": 0.19, "percent_on_the_guest": 34}}, "0": {"nearest_atoms_Å": {"S": [2.29, 2.29, 2.31, 2.31, 2.32, 2.32]}, "guest_off_its_site_Å": 0.12, "largest_move_of_a_host_atom_Å": 0.14, "the_cell's_moment_μB": 1, "moment_on_the_guest_μB": 1.78, "highest_filled_orbital": {"eV": 0.05, "percent_on_the_guest": 15}, "lowest_empty_orbital": {"eV": 0.57, "percent_on_the_guest": 19}}, "-1": {"nearest_atoms_Å": {"S": [2.3, 2.3, 2.31, 2.31, 2.32, 2.32]}, "guest_off_its_site_Å": 0.12, "largest_move_of_a_host_atom_Å": 0.17, "the_cell's_moment_μB": 2, "moment_on_the_guest_μB": 2.12, "highest_filled_orbital": {"eV": 0.75, "percent_on_the_guest": 16}, "lowest_empty_orbital": {"eV": 1.06, "percent_on_the_guest": 24}}, "-2": {"nearest_atoms_Å": {"S": [2.27, 2.29, 2.3, 2.35, 2.42, 2.61]}, "guest_off_its_site_Å": 0.24, "largest_move_of_a_host_atom_Å": 0.14, "the_cell's_moment_μB": 3, "moment_on_the_guest_μB": 2.89, "highest_filled_orbital": {"eV": 1.01, "percent_on_the_guest": 16}, "lowest_empty_orbital": {"eV": 1.46, "percent_on_the_guest": 18}}}}, "HSE06": {"moments_and_shares": "Hirshfeld's and Voronoi's, in our DFT code", "nearest_atoms_of_the_replaced_atom_Å": {"S": [2.39, 2.39, 2.4, 2.4, 2.4, 2.4]}, "by_charge": {"+1": {"is_settled": false, "nearest_atoms_Å": {"S": [2.32, 2.32, 2.33, 2.33, 2.33, 2.33]}, "guest_off_its_site_Å": 0.01, "largest_move_of_a_host_atom_Å": 0.08, "the_cell's_moment_μB": 0, "moment_on_the_guest_μB": 2.59, "highest_filled_orbital": {"eV": -0.43, "percent_on_the_guest": 1}, "lowest_empty_orbital": {"eV": 0.25, "percent_on_the_guest": 7}}, "0": {"is_settled": false, "nearest_atoms_Å": {"S": [2.28, 2.28, 2.45, 2.45, 2.45, 2.45]}, "guest_off_its_site_Å": 0.1, "largest_move_of_a_host_atom_Å": 0.04, "the_cell's_moment_μB": 1, "moment_on_the_guest_μB": 3.2, "highest_filled_orbital": {"eV": -0.33, "percent_on_the_guest": 4}, "lowest_empty_orbital": {"eV": 0.67, "percent_on_the_guest": 7}}, "-1": {"is_settled": false, "nearest_atoms_Å": {"S": [2.31, 2.31, 2.31, 2.31, 2.32, 2.32]}, "guest_off_its_site_Å": 0.1, "largest_move_of_a_host_atom_Å": 0.15, "the_cell's_moment_μB": 2, "moment_on_the_guest_μB": 2.62, "highest_filled_orbital": {"eV": 0.59, "percent_on_the_guest": 8}, "lowest_empty_orbital": {"eV": 1.34, "percent_on_the_guest": 9}}, "-2": {"is_settled": false, "nearest_atoms_Å": {"S": [2.29, 2.3, 2.34, 2.34, 2.52, 2.6]}, "guest_off_its_site_Å": 0.24, "largest_move_of_a_host_atom_Å": 0.09, "the_cell's_moment_μB": 3, "moment_on_the_guest_μB": 3.29, "highest_filled_orbital": {"eV": 0.94, "percent_on_the_guest": 7}, "lowest_empty_orbital": {"eV": 1.81, "percent_on_the_guest": 8}}}}, "DD-RSH-CAM": {"moments_and_shares": "Hirshfeld's and Voronoi's, in our DFT code", "nearest_atoms_of_the_replaced_atom_Å": {"S": [2.39, 2.39, 2.4, 2.4, 2.4, 2.4]}, "by_charge": {"0": {"nearest_atoms_Å": {"S": [2.35, 2.35, 2.46, 2.46, 2.47, 2.47]}, "guest_off_its_site_Å": 0.06, "largest_move_of_a_host_atom_Å": 0.06, "the_cell's_moment_μB": 1, "moment_on_the_guest_μB": 3.79, "highest_filled_orbital": {"eV": -0.3, "percent_on_the_guest": 4}, "lowest_empty_orbital": {"eV": 0.67, "percent_on_the_guest": 5}}, "-1": {"nearest_atoms_Å": {"S": [2.46, 2.46, 2.48, 2.48, 2.49, 2.49]}, "guest_off_its_site_Å": 0.01, "largest_move_of_a_host_atom_Å": 0.09, "the_cell's_moment_μB": 2, "moment_on_the_guest_μB": 4.12, "highest_filled_orbital": {"eV": 0.18, "percent_on_the_guest": 14}, "lowest_empty_orbital": {"eV": 1.1, "percent_on_the_guest": 6}}, "-2": {"nearest_atoms_Å": {"S": [2.33, 2.33, 2.37, 2.38, 2.53, 2.59]}, "guest_off_its_site_Å": 0.2, "largest_move_of_a_host_atom_Å": 0.1, "the_cell's_moment_μB": 3, "moment_on_the_guest_μB": 3.79, "highest_filled_orbital": {"eV": 0.9, "percent_on_the_guest": 5}, "lowest_empty_orbital": {"eV": 1.71, "percent_on_the_guest": 7}}, "-3": {"nearest_atoms_Å": {"S": [2.43, 2.45, 2.48, 2.49, 2.5, 2.52]}, "guest_off_its_site_Å": 0.07, "largest_move_of_a_host_atom_Å": 0.1, "the_cell's_moment_μB": 4, "moment_on_the_guest_μB": 4.25, "highest_filled_orbital": {"eV": 1.23, "percent_on_the_guest": 6}, "lowest_empty_orbital": {"eV": 1.87, "percent_on_the_guest": 0}}}}}, "structure": {"host": {"relaxed_in": "r²SCAN+rVV10", "relaxed_by": "our DFT code", "cell": {"a": 3.17, "c": 12.494}, "sites": [["W", "2c", "1/3", "2/3", 0.25], ["S", "4f", "1/3", "2/3", 0.6249]], "starting_structure": "a measured one from the Crystallography Open Database"}, "defect_in_r²SCAN+rVV10": {"supercell_vectors_Å": [[9.511, 0.0, 0.0], [4.756, 8.237, 0.0], [0.0, 0.0, 12.494]], "the_16_nearest_atoms_from_the_guest_by_charge_Å": {"+1": [["S", -1.5, -0.87, 1.5], ["S", -1.5, -0.87, -1.5], ["S", 1.51, -0.88, -1.5], ["S", 1.51, -0.88, 1.5], ["S", -0.01, 1.75, 1.5], ["S", -0.01, 1.76, -1.5], ["W", 3.16, 0.0, 0.0], ["W", 1.58, 2.74, 0.0], ["W", -3.17, 0.0, 0.0], ["W", -1.59, -2.74, 0.0], ["W", -1.59, 2.75, 0.0], ["W", 1.58, -2.75, 0.0], ["S", 3.16, 1.83, 1.56], ["S", 3.16, 1.83, -1.56], ["S", -3.17, 1.83, 1.56], ["S", 0.0, -3.66, 1.56]], "0": [["S", 0.0, 1.71, -1.52], ["S", 0.0, 1.71, 1.52], ["S", -1.48, -1.0, -1.48], ["S", -1.48, -1.0, 1.48], ["S", 1.48, -1.0, -1.48], ["S", 1.48, -1.0, 1.48], ["W", 1.58, 2.65, 0.0], ["W", -1.58, 2.66, 0.0], ["W", 3.16, -0.14, 0.0], ["W", -3.17, -0.14, 0.0], ["W", -1.56, -2.92, 0.0], ["W", 1.55, -2.93, 0.0], ["S", -3.15, 1.7, 1.55], ["S", -3.15, 1.7, -1.55], ["S", 3.16, 1.69, 1.55], ["S", 3.16, 1.69, -1.55]], "-1": [["S", 1.45, -0.96, 1.51], ["S", 1.45, -0.96, -1.51], ["S", -0.1, 1.74, -1.51], ["S", -0.1, 1.74, 1.51], ["S", -1.56, -0.91, 1.47], ["S", -1.56, -0.91, -1.47], ["W", 1.47, 2.72, 0.0], ["W", 3.1, -0.09, 0.0], ["W", -1.72, 2.71, 0.0], ["W", 1.49, -2.86, 0.0], ["W", -3.29, -0.03, 0.0], ["W", -1.66, -2.84, 0.0], ["S", 3.05, 1.76, -1.55], ["S", 3.05, 1.76, 1.55], ["S", -3.28, 1.78, -1.56], ["S", -3.28, 1.78, 1.56]], "-2": [["S", -1.58, -0.68, -1.48], ["S", 1.61, -0.69, -1.48], ["S", -1.56, -0.66, 1.56], ["S", 1.6, -0.68, 1.59], ["S", 0.0, 1.96, -1.41], ["S", 0.0, 2.05, 1.62], ["W", 1.64, -2.52, 0.05], ["W", -1.62, -2.53, 0.05], ["W", -3.22, 0.25, 0.06], ["W", 3.22, 0.24, 0.06], ["W", -1.61, 2.98, 0.08], ["W", 1.6, 2.98, 0.08], ["S", 0.01, -3.42, -1.49], ["S", 0.01, -3.4, 1.6], ["S", 3.17, 2.07, -1.49], ["S", -3.17, 2.08, -1.49]]}}}, "notes": {"on all the methods": ["Charges from +3 to −3 were calculated, in a supercell of 54 atoms whose images lie 9.5 Å apart. There, at one mean-value k-point, away from Γ, VASP relaxed 79 defect structures with PBEsol, and then, with r²SCAN+rVV10, the best at each charge that the defect held. A relaxation stops, often at its first step in the second functional, once it is predicted to gain under 4 meV more in the first or 8 meV in the second (16 after its first step), and that gain is counted. One that runs out of steps may have up to 50 meV left. The size correction (after Kumagai and Oba) uses a static permittivity of 5.4 to 13.3 by axis. That correction takes the crystal as uniform, and served for the search's comparisons of sites, structures and spins in PBEsol and r²SCAN+rVV10, and for relaxation energies. For the formation energies and levels it was then replaced, in each functional and supercell, by a like correction for a Gaussian charge in a stack of dielectric slabs, one for each layer, with 0.8 Å of vacuum between them and the same overall permittivities. That includes a dipole across the nearest gap between layers, whose size was matched to the far atoms' potentials. None of the tests against measurements used the slabs. Of the structures in PBEsol, 36 began from random distortions, at charges of +1, 0, −1, −2 and −3, and one of these came to no usable end. Where PBEsol left other forms near the best there, the lowest few were relaxed in r²SCAN+rVV10 too. That stage, with its finds carried to nearby charges, lowered the first supercell's own state by 0.15 eV at −2.", "Only the nearest neighbours are listed, so longer bonds may be left out.", "Every value leaves out spin–orbit coupling, which in r²SCAN+rVV10 narrows the host's gap by 0.05 eV (4%).", "The host was relaxed with its symmetry kept. On a coarser k-mesh that both codes took, VASP's gap with the supercell's PAW files differs from our DFT code's in HSE06 by +0.033 eV (+2.1%), and in DD-RSH-CAM by +0.042 eV (+2.6%). The conduction-band bottom is set by our DFT code's gap, so depths below it from VASP's cells would change by as much against VASP's own.", "DD-RSH-CAM's share of exact exchange comes from the electronic permittivity in r²SCAN, and wasn't made self-consistent. Fitted to the screening in the random-phase approximation on r²SCAN's bands, its inverse range is 1.40 Å⁻¹.", "The search can still miss a lower structure. In 91 settled defects of a random sample, twelve further random starting structures at each charge that they held lowered the least energy at some Fermi level by over 0.1 eV in 11, in r²SCAN's first supercell. The median of those falls was 0.4 eV (17% of the gap), and the largest 1.9 eV. Counting unstable charges too, 27 of 424 states fell by over 0.1 eV. This record's values include no such further random structures.", "At a charge of −2, the stage with random starts replaced the search's earlier state, for a gain of under 0.5 eV. That earlier state didn't go on to any larger supercell or hybrid, where it could be the lower. ", "To scale any error here, 0.1 eV is 6.3% of this crystal's gap in HSE06. The tests and other runs of ours that the methods' notes cite mostly used earlier builds of the programs."], "on r²SCAN+rVV10": ["Aligned by the mean electrostatic potential, HSE06's valence-band top lies 0.25 eV below r²SCAN+rVV10's, and its conduction-band bottom 0.19 eV above r²SCAN+rVV10's, whose gap is 1.15 eV with the supercell's settings. Unless it is said below, a deep level stays put while those edges move, so its depth changes by that edge's shift.", "With r²SCAN+rVV10, VASP also relaxed the states that are stable or nearly so in a larger supercell, of 114 atoms whose images lie 13.8 Å apart, and corrected them likewise. That changed their energies by +0.05 eV at +1, +0.10 eV at 0, +0.04 eV at −1 and +0.11 eV at −2. In that cell they and the perfect crystal were last relaxed with four k-points in place of one, which by itself changed their energies by up to 0.03 eV. The results include those changes, while the structures and the relaxation that follows a capture are the first cell's. Any other charge takes the change of the nearest one that was repeated. Counting from the valence-band top, the first cell alone gave (+1/0) at 0.27 eV; (0/−1) at 0.90 eV; (−1/−2) at 1.25 eV. A still larger cell might move the formation energy by up to as much again, either way.", "At a charge of +1, it has 6 S at 2.30 Å, where W had 6 S at 2.41 Å. At a charge of 0, with one unpaired electron and 64% of the atoms' spin on one Mn, it has 6 S at 2.29 to 2.32 Å, where W had 6 S at 2.41 Å. At a charge of −1, with two unpaired electrons and 71% of the atoms' spin on one Mn, it has 6 S at 2.31 Å, where W had 6 S at 2.41 Å. At a charge of −2, with three unpaired electrons and 79% of the atoms' spin on one Mn, it has 6 S at 2.27 to 2.61 Å, where W had 6 S at 2.41 Å.", "At a charge of −1 the defect can capture a hole from the valence-band top, which frees 0.85 eV. The atoms then move, by 1.7 amu^½ Å in mass-weighted distance, and give 0.06 eV to phonons, so the emission peaks at 0.78 eV. They relax too little within the cell for the phonons' energy to be told from noise, but by a classical estimate the band is 0.13 eV wide at half its height at 300 K. As it came, that energy is 23 meV, for a Huang–Rhys factor of 2.7, which is only for information. The two states' parabolas cross 2.5 eV up, which is the classical barrier to capture without light. Any error in HSE06's gap passes into these energies. This isn't the light of a transition within Mn's own d or f shells, which wasn't calculated. With so little relaxation the barrier can't be told from noise either. In our tests of an earlier version of this method in GaN, emission peaks were 0.15 to 0.9 eV too low, or 4 to 26% of its gap.", "Each layer's mean position in its plane was held, since in a supercell one defect can make whole layers slide, as it couldn't in a large crystal. Where Mn has a partly filled d or f shell, its levels are less sure, since r²SCAN misplaces such a shell. At a charge of −3 a state with two unpaired electrons lay lowest in PBEsol, but had some of its charge in a band. So the one that was kept, with four unpaired electrons, may be an excited state, and that charge more stable than it seems. That near the conduction-band bottom, and at so high a charge, (−1/−2) may not lie in the gap at all, given the error of the correction for the cell's size.", "At a charge of −3, where it isn't stable, the last carriers may be the band's own, which only so small a cell holds near the defect.", "The chemical potentials rest on energies at 0 K in r²SCAN+rVV10, by our DFT code, of the elements, the host and any competing phases, each relaxed within its symmetry and searched for lower magnetic states in small cells. Those phases were picked from lists of known and predicted crystals by earlier calculations and learned potentials' estimates, so one may have been missed. Unmeasured cells that seem to be only the host with a little of the guest weren't counted.", "The formation energy depends only on the difference between the two chemical potentials, and other pairs may give the same."], "on HSE06": ["Our DFT code then relaxed the perfect cell and eight of the defect's structures in HSE06, on the same lattice but without dispersion forces. The perfect cell's atoms moved by up to 0.01 Å, which gained 0.04 eV, and the defect's structures were given the same moves beforehand. The valence-band top and the gap of 1.59 eV are HSE06's by our DFT code for the crystal's own cell, whose atoms were relaxed likewise, but on a k-mesh and with its symmetry kept. That widened the gap by 0.01 eV.", "At a charge of −1 the relaxation missed a lower structure, that of the next charge, so its levels aren't settled.", "At each structure's end our DFT code searched for a lower electronic state, with the net spin free. The atoms were held in that search, so it can miss a state that is lower only once they have moved. At a charge of +1 the state that counts is that search's, with opposed moments and no net spin, and lies 0.52 eV below the state with no net spin from which the search began, which is part of its gain on relaxing.", "At a charge of 0 the defect was also relaxed from the structure and spin that it has in DD-RSH-CAM, which gave the state that counts, whose gain on relaxing is from there. At a charge of −1 the defect was also relaxed from the structure and spin that it has in DD-RSH-CAM, which gave no clearly lower state that it holds tightly.", "With r²SCAN+rVV10, VASP also relaxed the states that are stable or nearly so in a larger supercell, of 114 atoms whose images lie 13.8 Å apart, and corrected them likewise. That changed their energies by +0.05 eV at +1, +0.10 eV at 0, +0.04 eV at −1 and +0.11 eV at −2. In that cell they and the perfect crystal were last relaxed with four k-points in place of one, which by itself changed their energies by up to 0.03 eV. HSE06 wasn't run in that cell, and its energies at those charges are given the same changes. Any other charge takes the change of the nearest one that was repeated.", "As the Fermi level rises through the gap, the defect's charge seems to go from +1 to 0, then −1, then −2. (+1/0) lies 0.06 eV above the valence-band top and 1.53 eV below the conduction-band bottom. (0/−1) isn't settled, and came out 0.75 eV above the valence-band top and 0.84 eV below the conduction-band bottom. (−1/−2) isn't settled, and came out 0.90 eV above the valence-band top and 0.69 eV below the conduction-band bottom.", "Counting from the valence-band top, the study from r²SCAN+rVV10's energies, in HSE06's gap of 1.58 eV on r²SCAN's structure, has (+1/0) at 0.32 eV; (0/−1) at 0.85 eV; (−1/−2) at 1.32 eV.", "At a charge of +1, it has 6 S at 2.32 Å, where W had 6 S at 2.40 Å. At a charge of 0, with one unpaired electron and 59% of the atoms' spin on one Mn, it has 6 S at 2.28 to 2.45 Å, where W had 6 S at 2.40 Å. At a charge of −1, with two unpaired electrons and 70% of the atoms' spin on one Mn, it has 6 S at 2.31 Å, where W had 6 S at 2.40 Å. At a charge of −2, with three unpaired electrons and 79% of the atoms' spin on one Mn, it has 6 S at 2.29 to 2.60 Å, where W had 6 S at 2.40 Å.", "The defect's own relaxation in HSE06 gained 0.53 eV at +1, 0.05 eV at 0, 0.02 eV at −1, 0.07 eV at −2 and 0.01 eV at −3.", "The following capture's numbers are only for information, and aren't settled, since its level isn't. At a charge of 0 the defect can capture an electron from the conduction-band bottom, which frees 0.84 eV. Its luminescence isn't settled, since with the atoms held the charge of −1 came out below its relaxed state, so these numbers are only for information. The relaxation is −0.21 eV within the cell, and −0.21 eV with the correction for its size, which would put the emission's peak at 1.05 eV.", "Each layer's mean position in its plane was held, since in a supercell one defect can make whole layers slide, as it couldn't in a large crystal. Where Mn has a partly filled d or f shell, its levels are less sure, since its starting structures and spins come from semilocal functionals, and a hybrid too can misplace such a shell.", "These further numbers aren't settled. Another state at a charge of −3 isn't counted, since a carrier is held only weakly or loosely, and a distortion that wasn't calculated might trap it. If it is counted, then by HSE06's own states, at +1, 0, −1, −2 and −3, the uncounted state at a charge of −3 misses being stable by 0.94 eV. The energy of so spread an electron depends on the cell. At its one k-point, the perfect crystal's lowest empty level lies 0.40 eV above the conduction-band bottom, and the electron gains up to 0.13 eV by exchange with itself.", "The level (+1/0) lies so near the valence-band top that the charge +1 may not be stable."], "on DD-RSH-CAM": ["Our DFT code then relaxed the perfect cell and eight of the defect's structures in DD-RSH-CAM, on the same lattice but without dispersion forces. The perfect cell's atoms moved by up to 0.01 Å, which gained 0.03 eV, and the defect's structures were given the same moves beforehand. The valence-band top and the gap of 1.62 eV are DD-RSH-CAM's by our DFT code for the crystal's own cell, whose atoms were relaxed likewise, but on a k-mesh and with its symmetry kept. That widened the gap by 0.01 eV. DD-RSH-CAM's share of exact exchange falls from 100% at short range to 9% at long range, which is the inverse of the crystal's electronic permittivity, and is half way between at 0.3 Å. Where a band edge is made of d levels whose shell isn't full, DD-RSH-CAM's gap can be far too wide: by 1 to 3 eV in the monoxides from MnO to NiO (Liu et al., 2020, J. Phys.: Condens. Matter 32, 015502). In our tests it is 0.7 eV too wide in TiO₂, whose shell is empty, and in LiCoO₂, whose cobalt has no moment, it is 6.5 eV where HSE06 gives 4.2.", "At each structure's end our DFT code searched for a lower electronic state, with the net spin free. The atoms were held in that search, so it can miss a state that is lower only once they have moved. At a charge of +1 the state that counts is that search's, with opposed moments and no net spin, and lies 2.02 eV below the state with no net spin from which the search began, which is part of its gain on relaxing. At a charge of 0 the state that counts is that search's, with one unpaired electron, and lies 0.43 eV below the state with one unpaired electron from which the search began, which is part of its gain on relaxing. At a charge of −3 the state that counts is that search's, with four unpaired electrons, and lies 0.55 eV below the state with two unpaired electrons from which the search began, which is part of its gain on relaxing.", "At a charge of 0 the defect was also relaxed from the structure and spin that it has in HSE06, which gave no clearly lower state that it holds tightly. At a charge of −1 the defect was also relaxed from the structure and spin that it has in HSE06, which gave no clearly lower state that it holds tightly.", "With r²SCAN+rVV10, VASP also relaxed the states that are stable or nearly so in a larger supercell, of 114 atoms whose images lie 13.8 Å apart, and corrected them likewise. That changed their energies by +0.05 eV at +1, +0.10 eV at 0, +0.04 eV at −1 and +0.11 eV at −2. In that cell they and the perfect crystal were last relaxed with four k-points in place of one, which by itself changed their energies by up to 0.03 eV. DD-RSH-CAM wasn't run in that cell, and its energies at those charges are given the same changes. Any other charge takes the change of the nearest one that was repeated.", "No positive state was found to be stable in the gap (though the crossing (+1/0) lies only 0.24 eV inside the valence band).", "Counting from the valence-band top, the study from r²SCAN+rVV10's energies, in HSE06's gap of 1.6 eV, has (+1/0) at 0.32 eV; (0/−1) at 0.85 eV; (−1/−2) at 1.32 eV. That puts (+1/0) 1.26 eV, (0/−1) 0.73 eV and (−1/−2) 0.26 eV below HSE06's conduction-band bottom.", "At a charge of 0, with one unpaired electron and 57% of the atoms' spin on one Mn, it has 6 S at 2.35 to 2.47 Å, where W had 6 S at 2.40 Å. At a charge of −1, with two unpaired electrons and 66% of the atoms' spin on one Mn, it has 6 S at 2.46 to 2.49 Å, where W had 6 S at 2.40 Å. At a charge of −2, with three unpaired electrons and 78% of the atoms' spin on one Mn, it has 6 S at 2.33 to 2.59 Å, where W had 6 S at 2.40 Å. At a charge of −3, with four unpaired electrons and 84% of the atoms' spin on one Mn, it has 6 S at 2.43 to 2.52 Å, where W had 6 S at 2.40 Å.", "The defect's own relaxation in DD-RSH-CAM gained 2.06 eV at +1, 0.65 eV at 0, 0.87 eV at −1, 0.18 eV at −2 and 1.13 eV at −3.", "By the forces that set off that motion, the phonons' mean energy is 18 meV, and so the Huang–Rhys factor is 7.6. That makes the band 0.12 eV wide at half its height in the cold, and 0.21 eV at 300 K. The two states' parabolas cross 1.9 eV up, which is the classical barrier to capture without light. Any error in DD-RSH-CAM's gap passes into these energies. Stiff modes rule the phonons' mean energy, so the Huang–Rhys factor is a lower bound. This isn't the light of a transition within Mn's own d or f shells, which wasn't calculated. This hybrid's light, as it's calculated here, wasn't checked against measurement.", "Each layer's mean position in its plane was held, since in a supercell one defect can make whole layers slide, as it couldn't in a large crystal. Where Mn has a partly filled d or f shell, its levels are less sure, since its starting structures and spins come from semilocal functionals, and a hybrid too can misplace such a shell. That near the conduction-band bottom, and at so high a charge, (−2/−3) may not lie in the gap at all, given the error of the correction for the cell's size."]}, "run_times": ["HSE06 single point, with a search for lower states, in our DFT code (54 atoms): 15 s on one H200.", "HSE06 relaxation, with a search for lower states, in our DFT code, 9 runs (54 atoms): 11 to 40 s each on one H200.", "HSE06 band edges of the host in our DFT code, 2 runs (6 atoms): 8 to 13 s each on 16 vCPUs (Intel Xeon).", "HSE06 relaxation of the host's own cell in our DFT code (6 atoms): 15 s on 8 vCPUs (AMD EPYC).", "DD-RSH-CAM single point, with a search for lower states, in our DFT code, 2 runs (54 atoms): 22 to 31 s each on one H200.", "DD-RSH-CAM relaxation, with a search for lower states, in our DFT code, 9 runs (54 atoms): 13 to 49 s each on one H200.", "DD-RSH-CAM band edges of the host in our DFT code, 2 runs (6 atoms): 8 to 11 s each on 16 vCPUs (Intel Xeon).", "DD-RSH-CAM relaxation of the host's own cell in our DFT code (6 atoms): 13 s on 8 vCPUs (AMD EPYC).", "HSE06 single point, with a search for lower states, in our DFT code (54 atoms): 17 s on one H100.", "HSE06 single point of a reference in our DFT code, 2 runs (1 to 29 atoms): 29 to 716 s each on 8 vCPUs (AMD EPYC, Intel Xeon).", "r²SCAN+rVV10 single point, with a search for lower states, in our DFT code, 5 runs (54 atoms): 53 to 226 s each on 8 vCPUs (Intel Xeon).", "r²SCAN+rVV10 single point of a reference in our DFT code, 2 runs (1 to 29 atoms): 9 to 79 s each on 8 vCPUs (AMD EPYC, Intel Xeon).", "G₀W₀ of the host in our DFT code (6 atoms): 14 s on 16 vCPUs (Intel Xeon).", "G₀W₀ of a doped supercell in our DFT code (54 atoms): 50 s on 16 vCPUs (Intel Xeon)."]}